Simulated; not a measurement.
{"formula": "HfTi5C5", "space_group": "C2/m", "property": "relaxed structure and formation energy", "method": {"name": "r²SCAN", "program": "dft", "known_error": "On alloys and other crystals with few anions or none in our tests, it missed measured formation enthalpies by 0.05 eV per atom and volumes by 1.5% on average. Its competing phases and elements may have used any of our builds. Put on one zero, their energies agreed within 0.13 meV per atom in nine of ten, but about one magnetic run in fifty ended in another state."}, "notes": ["A learned potential took the relaxation's first steps, and DFT finished it. No distortion of lower symmetry was looked for, except any that an order of spins or orbitals brings, so the crystal may be unstable against one.", "The values with spin–orbit coupling rest on a further run, with no atom moved. All the others leave it out.", "The hull is built from a list of measured and predicted phases of these elements, in the same method. Most of those were relaxed by a learned potential and then loosely by DFT, which in a few left the potential's cell as it was.", "In our tests the cohesive energies of 22 transition metals missed by 0.4 eV per atom on average, and a compound carries its elements' errors in proportion.", "The states at the Fermi level are averaged over about 0.1 eV.", "A label such as Ti1 counts that element's sites, in the structure's order.", "The formation energy is relative to hcp Hf, ω-Ti (lower in r²SCAN than its usual form) and graphite.", "Our list of phases has no other structure of this formula, so none was compared."], "values": {"formation_energy_eV_per_atom": -0.919, "energy_above_hull_meV_per_atom": 75, "cohesive_energy_eV_per_atom": 7.09, "band_gap_eV": 0.0, "states_at_fermi_level_per_eV_per_atom": 0.34, "unenhanced_sommerfeld_coefficient_mJ_per_K2_per_mol_of_atoms": 0.81, "density_g_per_cm3": 6.24, "volume_Å3_per_atom": 11.57, "magnetic_order": "none", "formation_energy_with_spin_orbit_eV_per_atom": -0.92, "band_gap_with_spin_orbit_eV": 0.0, "states_at_fermi_level_with_spin_orbit_per_eV_per_atom": 0.34, "dimensions_of_bonding": 3, "is_polar": false, "nearest_neighbours_Å": {"Ti–C": 2.04, "Hf–C": 2.2}, "neighbours": {"Hf": "6 C (2 at 2.20, 2 at 2.25 and 2 at 2.26 Å) and 12 Ti at 3.06 to 3.13 Å [HfC₆ octahedron]", "Ti1": "4 C (2 at 2.18 and 2 at 2.19 Å), 10 Ti (2 at 3.00, 4 at 3.16 and 4 at 3.18 Å) and 2 Hf at 3.11 Å", "Ti2": "5 C at 2.04 to 2.23 Å, 10 Ti at 2.99 to 3.25 Å and 2 Hf at 3.13 Å", "Ti3": "5 C at 2.13 to 2.23 Å, 9 Ti at 2.99 to 3.25 Å and 3 Hf (1 at 3.06 and 2 at 3.10 Å)", "C1": "4 Ti (2 at 2.18 and 2 at 2.23 Å) and 2 Hf at 2.20 Å", "C2": "5 Ti at 2.04 to 2.20 Å and 1 Hf at 2.25 Å", "C3": "5 Ti at 2.10 to 2.23 Å and 1 Hf at 2.26 Å"}, "lowest_mixture_of_other_formulas": [{"formula": "Ti6C5", "space_group": "C2/m", "share_of_atoms": 0.833, "formation_energy_eV_per_atom": -0.984, "structure_is_from": "Alexandria"}, {"formula": "Hf6C5", "space_group": "C2/m", "share_of_atoms": 0.167, "formation_energy_eV_per_atom": -1.04, "structure_is_from": "Alexandria"}], "energy_above_that_mixture_meV_per_atom": 75}, "structure": {"cell": {"a": 9.813, "b": 4.397, "c": 6.217, "beta": 108.45}, "sites": [["Hf", "2a", 0, 0, 0], ["Ti", "2c", 0, 0, 0.5], ["Ti", "4i", 0.3226, 0, 0.6693], ["Ti", "4i", 0.3287, 0, 0.1532], ["C", "2b", 0, 0.5, 0], ["C", "4i", 0.1696, 0, 0.8277], ["C", "4i", 0.1704, 0, 0.3435]], "relaxed_in": "r²SCAN", "before_relaxation": {"source": "a calculated one from the Alexandria database", "space_group": "C2/m", "cell": {"a": 9.839, "b": 4.404, "c": 6.236, "beta": 108.48}, "sites": [["Hf", "2a", 0, 0, 0], ["Ti", "2c", 0, 0, 0.5], ["Ti", "4i", 0.3232, 0, 0.6694], ["Ti", "4i", 0.3285, 0, 0.1537], ["C", "2b", 0, 0.5, 0], ["C", "4i", 0.1696, 0, 0.8277], ["C", "4i", 0.1707, 0, 0.3432]]}}, "notes_on_the_results": {"notes": ["Through its 6 C, Hf shares edges with 12 Ti, and corners with 2 Hf (Hf–C–Hf 180°) and 4 Ti. Through its 4 C, Ti1 shares edges with 2 Hf and 2 Ti, and corners with 12 Ti (Ti–C–Ti 92 to 178°). Through its 5 C, Ti2 shares edges with 2 Hf and 6 Ti, and corners with 2 Hf and 7 Ti (Ti–C–Ti 93 to 180°). Through its 5 C, Ti3 shares edges with 3 Hf and 5 Ti, and corners with 9 Ti (Ti–C–Ti 92 to 180°).", "No lower state came from starting with parallel or opposed spins."]}, "run_times": {"relaxation_and_ground_state": ["The learned potential PET-MAD, first guess at the structure, which DFT may not use (11 atoms): 13 s on 4 vCPUs (AMD EPYC).", "r²SCAN single point, 3 runs (11 atoms): from 7 s (72 k-points, spin-polarised) to 21 s (240 k-points, spin-polarised, light settings) on 4 vCPUs, summing to 41 s.", "r²SCAN single point, 8 runs: from 8 s (11 atoms, 240 k-points, spin-polarised, light settings) to 15 s (22 atoms, 120 k-points, spin-polarised, light settings) on 16 vCPUs (AMD EPYC), summing to 85 s.", "r²SCAN relaxation (11 atoms, 288 k-points, 5 steps): 24 s on 4 vCPUs (Intel Xeon 6975P-C).", "r²SCAN single point with band energies (11 atoms, 405 k-points, bands at 530 k-points): 13 s on 16 vCPUs (AMD EPYC).", "r²SCAN single point with density of states (11 atoms, 192 k-points, 1,536-point k-mesh for the density of states): 5 s on 16 vCPUs (AMD EPYC).", "r²SCAN+SOC single point with density of states (11 atoms, 192 k-points, 1,536-point k-mesh for the density of states): 34 s on 16 vCPUs (AMD EPYC).", "Together these used 42 vCPU-minutes."]}}